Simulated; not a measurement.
{"formula": "ScNi2Si3", "space_group": "I4/mmm", "property": "magnetic ordering temperature, exchange couplings and magnons", "method": {"name": "r²SCAN linear response, with a classical Monte Carlo", "program": "The DFT code and UppASD 6.0.2"}, "notes": ["The spins are turned slightly, with all the electrons free to relax, and the energy is mapped on E = −Σ J e·e over pairs of unit vectors, so a positive J favours parallel spins.", "The Curie–Weiss temperature is much rougher than an ordering temperature, and can have the wrong sign where couplings compete.", "A coupling's neighbours are the number of such pairs that an atom of its first site has, on average.", "An element's sites are numbered as they come in the structure."], "caution": "Some of these results are doubtful; see the notes after them.", "values": {"curie_temperature_K": 101, "mean_field_temperature_K": 224, "curie_weiss_temperature_K": 224, "model_keeps_the_order": true, "magnon_bandwidth_meV": 490, "mean_spins_with_what_they_induce_μB": {"Ni1": 0.36}, "chief_couplings": [{"pair": "Ni1–Ni1", "distance_Å": 2.67, "neighbours": 4, "J_meV": 11.3}, {"pair": "Ni1–Ni1", "distance_Å": 3.77, "neighbours": 4, "J_meV": -1.1}, {"pair": "Ni1–Ni1", "distance_Å": 5.34, "neighbours": 4, "J_meV": 5.4}, {"pair": "Ni1–Ni1", "distance_Å": 5.97, "neighbours": 8, "J_meV": -0.5}, {"pair": "Ni1–Ni1", "distance_Å": 8.01, "neighbours": 4, "J_meV": 0.8}, {"pair": "Ni1–Ni1", "distance_Å": 13.34, "neighbours": 4, "J_meV": -0.8}, {"pair": "Ni1–Ni1", "distance_Å": 13.34, "neighbours": 8, "J_meV": 0.0}, {"pair": "Ni1–Ni1", "distance_Å": 14.03, "neighbours": 8, "J_meV": 0.0}]}, "structure": {"cell": {"a": 3.774, "c": 23.645}, "sites": [["Sc", "4e", 0, 0, 0.1499], ["Ni", "4d", 0, 0.5, 0.25], ["Ni", "4e", 0, 0, 0.4005], ["Si", "4e", 0, 0, 0.3061], ["Si", "8g", 0, 0.5, 0.05]], "relaxed_in": "r²SCAN", "starting_structure": "a calculated one from the Materials Project"}, "ground_state": {"method": "r²SCAN", "program": "dft", "energy_above_hull_meV_per_atom": 12, "magnetic_order": "ferromagnetic", "kind_of_order_is_decided_in_this_method": false}, "notes_on_the_results": {"notes": ["In this calculation it is a metal.", "All of one atom's couplings add up to: Ni1 +57.9 meV. The model fades them out between 12 and 24 Å, and each sum is of the faded ones, though the chief couplings are given whole.", "This order isn't quite stable in the model, but cooling it in UppASD finds nothing that is lower by a thousandth of its energy.", "In one direction its order has next to no stiffness, since its layers or chains are hardly coupled or since couplings cancel, and a lone layer or chain of such spins never quite orders. So the Monte Carlo's figure is only an estimate: the temperature at which the order spreads across the finite sample that was simulated, or across one of its layers. Whether and where the real crystal orders would depend on its anisotropy and on quantum fluctuations, which are left out.", "The magnons are from linear spin-wave theory without anisotropy, and the long waves depend too much on distant couplings to be settled. The higher magnons would be broadened by the electrons' spin flips. The model holds these small moments at a fixed size, so its magnons may be far off.", "The response is on a k-mesh of 675 points, with a smearing of 0.1 eV.", "Moments this small change their size as they turn, which the model leaves out, so the temperatures may be wrong by a factor of two or more.", "A metal's distant couplings converge slowly. In our test on 142 metals of up to 16 atoms, by the force theorem, a k-mesh 1.5 times as fine, with the couplings faded out by 36 Å, changed the mean-field temperature by a median 1%. It changed those stiffnesses and magnon speeds that we would give as values by a median 3%, and one in ten by over 14%, and it reversed the order's stability against small turns in 9 of the metals.", "The remaining notes are on the crystal's structure and ground state.", "The magnetic order is undecided, since the lowest states are too close to rank with confidence. DFT often gives a metal weak moments that the real one lacks, so this one's may not be real."]}, "run_times": {"this_property": ["r²SCAN single point (12 atoms, 100 k-points, spin-polarised, light settings): 22 s on 4 vCPUs (Intel Xeon).", "r²SCAN single point with exchange couplings (12 atoms, 675 k-points, spin-polarised): 9.5 min on 8 vCPUs (Intel Xeon).", "UppASD, classical Heisenberg Monte Carlo temperature scan with the model's ground state and spin waves (2 spins and 652 couplings per cell, supercells of some thousands of spins): 8.2 min on 2 vCPUs (AMD EPYC).", "Together these used 94 vCPU-minutes."]}}